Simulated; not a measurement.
{"material": "amorphous Hf₀.₈Ti₀.₂O₁.₄₅N₀.₃₆ on Ge", "family": "amorphous insulators on silicon, germanium and other cubic channels", "design": {"channel": "Ge", "host": "Hf", "guest": "Ti", "share": 0.2, "nitrogen": 0.2}, "what": "one periodic stack of amorphous Hf₀.₈Ti₀.₂O₁.₄₅N₀.₃₆ and Ge(001), with two interfaces", "formula": "Hf36Ti9Ge88N20O76", "method": "A stack is periodic, with two abrupt interfaces on Ge(001), and has no native oxide, interlayer, hydrogen or fixed charge. The insulator has just enough extra anions to take the electrons of the faces' cut bonds. The insulator was melted and quenched between the faces by the learned potential PET-MAD, with every mass set to 25 u, under restraints that keep the channel whole, its back bonds free of anions, the anions apart and the film unpolarised. Then r²SCAN relaxed it for up to about eight steps at one k-point, with the channel's inner planes held, and lined up the two sides by the potentials at their atoms. The insulator's edges are medians over 6 cells of the glass alone, which PET-MAD quenched and r²SCAN relaxed. They are from PBE0 with 1/ε∞ of exact exchange, in one snapshot of PET-MAD's zero-point and 300 K vibrations. The channel's edges are HSE06's at r²SCAN's lattice, with the valence edge raised as spin–orbit coupling raises r²SCAN's. The code is our DFT code, but for the channel's lattice and spin–orbit shift and the glass's ε∞, which are VASP's.", "check_against_measurements": {"summary": "This method failed its check, against internal photoemission from one group on 12 channels and photoemission from seven groups on silicon. Between channels, a change in the insulator's conduction edge over the channel's valence edge was 0.68 eV off (root mean square), where 0.5 was allowed and predicting no change gives 0.70. A change of insulator was 0.69 eV off for electrons, against 0.64, and 0.87 for holes, against 0.92. Without silica, both were about twice as far off as predicting no change. Against internal photoemission, the conduction edges of insulators other than silica lay 0.5 eV too low on silicon, on average, and 0.5 eV too high on germanium. Barriers for holes were 0.7 eV too high on average, and Al₂O₃'s and HfO₂'s on silicon 0.9 to 2.3 eV too high. Nine of the alloy channels weren't compared, SiGe among them. The channel's gap, which the barrier for electrons subtracts, is unchecked, as are the density, the permittivity and the bonds.", "properties": {}}, "caveats": ["The potential feels no long-range field, and it sets where the ions near the interface end up, and so the interface's dipole. Melting eight pairs again in r²SCAN moved their mean barriers by up to 0.7 eV, and the standard errors leave that out.", "A stack has a gap if r²SCAN gives it over 0.3 eV at its one k-point. The others are averaged in, and the mean is unsound if they are the majority.", "By our own rule, a cell is partly crystallised if its cations' strongest Bragg peak is over half a perfect crystal's. Glassy ones have 0.15 to 0.4 of it, and some lie between.", "The hybrid's gaps of these glasses can miss those of real films by about 2 eV either way. Silica's is 9.9 eV against a measured 8.9 (Afanas'ev and Stesmans, 2000)."], "against_photoemission": "This very pair wasn't compared. In the check's HfO₂ on Ge, the insulator's conduction edge over the channel's valence edge is 0.52 eV above one group's measured value, and the barrier for holes is within 0.1 eV of what follows from that group's gap of the insulator. Nitrogen moves the valence edge, and this design may miss by another amount.", "this_stack": {"electron_barrier_ev": 1.175, "hole_barrier_ev": 2.68, "r2scan_gap_at_one_k_point_ev": 0.815}, "mean_of_all_stacks": {"electron_barrier_ev": 1.521, "hole_barrier_ev": 2.332, "percent_with_a_gap": 80.0}, "partly_crystallised": false, "strongest_bragg_peak_of_the_cations": 0.225, "mean_atom_of_the_channel_faces": {"bonds_to_insulator_anions": 2.0, "bonds_to_insulator_cations": 0.062, "bonds_along_the_face": 0.0, "share_with_under_four_bonds": 0.062}, "largest_force_left_ev_angstrom": 0.073, "quench_ps": 13.8, "structure_from_learned_potential": {"lattice_angstrom": [[11.361, 0.0, 0.0], [0.0, 11.361, 0.0], [0.0, 0.0, 30.452]], "sites_fractional": [["Ge", 0.9976, 0.9767, 0.4617], ["Ge", 0.2949, 0.2942, 0.4697], ["Ge", 0.991, 0.5167, 0.4664], ["Ge", 0.2751, 0.745, 0.4624], ["Ge", 0.5087, 0.042, 0.4749], ["Ge", 0.7458, 0.2588, 0.4713], ["Ge", 0.504, 0.5026, 0.4636], ["Ge", 0.6993, 0.7215, 0.4735], ["Ge", 0.1335, 0.3897, 0.4251], ["Ge", 0.3817, 0.1412, 0.4204], ["Ge", 0.1418, 0.8737, 0.4182], ["Ge", 0.3874, 0.6226, 0.4137], ["Ge", 0.6332, 0.38, 0.4188], ["Ge", 0.8778, 0.1304, 0.4254], ["Ge", 0.6158, 0.8854, 0.4277], ["Ge", 0.8636, 0.641, 0.4211], ["Ge", 0.0065, 0.2551, 0.3776], ["Ge", 0.258, 0.0085, 0.3738], ["Ge", 0.0015, 0.7538, 0.374], ["Ge", 0.2515, 0.5019, 0.3726], ["Ge", 0.5076, 0.2558, 0.3726], ["Ge", 0.7507, 0.0003, 0.3776], ["Ge", 0.5075, 0.7595, 0.3734], ["Ge", 0.7551, 0.5059, 0.3732], ["Ge", 0.125, 0.125, 0.3264], ["Ge", 0.375, 0.375, 0.3264], ["Ge", 0.125, 0.625, 0.3264], ["Ge", 0.375, 0.875, 0.3264], ["Ge", 0.625, 0.125, 0.3264], ["Ge", 0.875, 0.375, 0.3264], ["Ge", 0.625, 0.625, 0.3264], ["Ge", 0.875, 0.875, 0.3264], ["Ge", 0.0, 0.0, 0.2798], ["Ge", 0.25, 0.25, 0.2798], ["Ge", 0.0, 0.5, 0.2798], ["Ge", 0.25, 0.75, 0.2798], ["Ge", 0.5, 0.0, 0.2798], ["Ge", 0.75, 0.25, 0.2798], ["Ge", 0.5, 0.5, 0.2798], ["Ge", 0.75, 0.75, 0.2798], ["Ge", 0.125, 0.375, 0.2332], ["Ge", 0.375, 0.125, 0.2332], ["Ge", 0.125, 0.875, 0.2332], ["Ge", 0.375, 0.625, 0.2332], ["Ge", 0.625, 0.375, 0.2332], ["Ge", 0.875, 0.125, 0.2332], ["Ge", 0.625, 0.875, 0.2332], ["Ge", 0.875, 0.625, 0.2332], ["Ge", 0.0, 0.25, 0.1865], ["Ge", 0.25, 0.0, 0.1865], ["Ge", 0.0, 0.75, 0.1865], ["Ge", 0.25, 0.5, 0.1865], ["Ge", 0.5, 0.25, 0.1865], ["Ge", 0.75, 0.0, 0.1865], ["Ge", 0.5, 0.75, 0.1865], ["Ge", 0.75, 0.5, 0.1865], ["Ge", 0.125, 0.125, 0.1399], ["Ge", 0.375, 0.375, 0.1399], ["Ge", 0.125, 0.625, 0.1399], ["Ge", 0.375, 0.875, 0.1399], ["Ge", 0.625, 0.125, 0.1399], ["Ge", 0.875, 0.375, 0.1399], ["Ge", 0.625, 0.625, 0.1399], ["Ge", 0.875, 0.875, 0.1399], ["Ge", 0.9984, 0.0004, 0.0966], ["Ge", 0.2497, 0.25, 0.0941], ["Ge", 0.9995, 0.4997, 0.0916], ["Ge", 0.259, 0.7416, 0.093], ["Ge", 0.4997, 0.0022, 0.0906], ["Ge", 0.7458, 0.2551, 0.0907], ["Ge", 0.5057, 0.4988, 0.0894], ["Ge", 0.7439, 0.7562, 0.0926], ["Ge", 0.1319, 0.3749, 0.046], ["Ge", 0.3673, 0.125, 0.0458], ["Ge", 0.1278, 0.873, 0.0559], ["Ge", 0.3828, 0.6245, 0.0409], ["Ge", 0.6341, 0.3832, 0.0371], ["Ge", 0.8733, 0.1208, 0.0503], ["Ge", 0.6304, 0.8876, 0.0411], ["Ge", 0.8663, 0.6258, 0.0484], ["Ge", 0.018, 0.2243, 0.0075], ["Ge", 0.2154, 0.0069, 0.0037], ["Ge", 0.9961, 0.7614, 0.01], ["Ge", 0.2811, 0.4685, 0.9958], ["Ge", 0.4798, 0.2631, 1.0], ["Ge", 0.7959, 0.9807, 0.9948], ["Ge", 0.5194, 0.7484, 0.9938], ["Ge", 0.7361, 0.5521, 0.988], ["O", 0.7117, 0.6574, 0.8748], ["O", 0.7319, 0.4594, 0.8214], ["Hf", 0.1846, 0.3249, 0.724], ["O", 0.9505, 0.2939, 0.9623], ["O", 0.0618, 0.539, 0.6112], ["O", 0.5434, 0.4774, 0.5762], ["O", 0.0805, 0.7443, 0.7504], ["O", 0.2532, 0.7475, 0.6775], ["Hf", 0.3853, 0.8054, 0.7205], ["O", 0.6798, 0.2521, 0.6089], ["N", 0.7943, 0.5164, 0.5767], ["Hf", 0.6077, 0.0054, 0.6772], ["O", 0.2524, 0.1751, 0.7059], ["Hf", 0.7155, 0.8938, 0.5838], ["O", 0.7582, 0.2729, 0.7039], ["Hf", 0.1949, 0.834, 0.6208], ["Hf", 0.4544, 0.1623, 0.8989], ["N", 0.3571, 0.0126, 0.875], ["Hf", 0.9407, 0.2802, 0.8991], ["O", 0.0721, 0.0215, 0.7932], ["O", 0.0801, 0.6761, 0.9719], ["O", 0.5025, 0.565, 0.7963], ["O", 0.4531, 0.9166, 0.7672], ["Hf", 0.3732, 0.0758, 0.7306], ["O", 0.2573, 0.4521, 0.5774], ["N", 0.9664, 0.881, 0.5032], ["Hf", 0.7452, 0.0083, 0.8782], ["Hf", 0.668, 0.4117, 0.628], ["Ti", 0.8931, 0.8681, 0.6693], ["O", 0.5631, 0.7888, 0.581], ["Hf", 0.0485, 0.9834, 0.9309], ["N", 0.0913, 0.0979, 0.9831], ["Ti", 0.4092, 0.3994, 0.5596], ["Hf", 0.1123, 0.4268, 0.8215], ["O", 0.2697, 0.4805, 0.6879], ["O", 0.3662, 0.3644, 0.7484], ["O", 0.6702, 0.86, 0.9085], ["O", 0.0572, 0.1297, 0.8887], ["O", 0.0299, 0.4561, 0.8876], ["Hf", 0.4101, 0.8663, 0.5574], ["Hf", 0.6622, 0.6748, 0.6968], ["O", 0.5655, 0.2845, 0.7877], ["O", 0.3014, 0.7216, 0.5841], ["O", 0.5276, 0.1508, 0.7075], ["O", 0.4779, 0.6635, 0.6988], ["O", 0.8396, 0.5749, 0.9431], ["O", 0.1318, 0.4819, 0.7592], ["N", 0.5973, 0.6038, 0.4961], ["O", 0.9171, 0.7997, 0.8012], ["Hf", 0.3637, 0.6356, 0.8278], ["O", 0.4636, 0.5794, 0.8898], ["O", 0.3685, 0.8295, 0.4965], ["O", 0.8337, 0.4447, 0.6572], ["N", 0.2826, 0.9638, 0.5912], ["O", 0.0138, 0.5943, 0.6936], ["O", 0.8588, 0.0127, 0.817], ["O", 0.5872, 0.0189, 0.611], ["Hf", 0.3876, 0.3087, 0.8112], ["O", 0.5174, 0.1592, 0.9585], ["N", 0.2984, 0.2473, 0.878], ["O", 0.9897, 0.2939, 0.8319], ["N", 0.4515, 0.7899, 0.8544], ["Hf", 0.9257, 0.6365, 0.7571], ["Ti", 0.6621, 0.2058, 0.7444], ["N", 0.9966, 0.5675, 0.5242], ["O", 0.8623, 0.7714, 0.6037], ["O", 0.9683, 0.5556, 0.8149], ["N", 0.4035, 0.4023, 0.497], ["Hf", 0.1717, 0.6058, 0.5598], ["O", 0.6687, 0.6138, 0.6358], ["N", 0.9097, 0.8656, 0.9739], ["O", 0.8062, 0.1786, 0.8741], ["O", 0.9521, 0.6896, 0.8894], ["O", 0.3725, 0.124, 0.7973], ["Hf", 0.3022, 0.8533, 0.9016], ["Hf", 0.2156, 0.1132, 0.8486], ["Ti", 0.6556, 0.5514, 0.7816], ["O", 0.3068, 0.6823, 0.7644], ["O", 0.9031, 0.9127, 0.8891], ["Hf", 0.1767, 0.6149, 0.7142], ["O", 0.4502, 0.2476, 0.5734], ["O", 0.4403, 0.9476, 0.6827], ["Ti", 0.9846, 0.9096, 0.8347], ["O", 0.4451, 0.7892, 0.9422], ["O", 0.0803, 0.7579, 0.5798], ["N", 0.209, 0.9165, 0.9532], ["N", 0.5122, 0.3271, 0.872], ["Hf", 0.849, 0.541, 0.8682], ["O", 0.7766, 0.2259, 0.7902], ["O", 0.2275, 0.6978, 0.8778], ["O", 0.0023, 0.2483, 0.7392], ["O", 0.2524, 0.9392, 0.7307], ["O", 0.1956, 0.2723, 0.796], ["O", 0.8411, 0.7128, 0.6847], ["O", 0.6164, 0.16, 0.4875], ["Hf", 0.4895, 0.9548, 0.8281], ["N", 0.4692, 0.0321, 0.5332], ["O", 0.7559, 0.2869, 0.5292], ["O", 0.6977, 0.0477, 0.7406], ["Hf", 0.3112, 0.1333, 0.5675], ["Ti", 0.5565, 0.7147, 0.8963], ["O", 0.9952, 0.3332, 0.5755], ["Hf", 0.9324, 0.7422, 0.5391], ["O", 0.747, 0.0278, 0.5483], ["Hf", 0.4455, 0.4803, 0.7076], ["O", 0.7954, 0.3851, 0.892], ["O", 0.7758, 0.0517, 0.944], ["Hf", 0.9413, 0.1668, 0.7923], ["N", 0.6452, 0.6756, 0.9649], ["Hf", 0.3726, 0.4238, 0.9015], ["Hf", 0.8093, 0.7564, 0.9252], ["O", 0.5875, 0.0969, 0.8609], ["Hf", 0.9022, 0.5951, 0.6335], ["O", 0.2466, 0.2007, 0.5133], ["Hf", 0.6809, 0.2966, 0.8456], ["O", 0.6628, 0.9121, 0.8228], ["O", 0.2113, 0.643, 0.4983], ["N", 0.9, 0.9289, 0.7244], ["N", 0.2855, 0.4705, 0.8404], ["O", 0.2349, 0.5079, 0.9403], ["Hf", 0.1032, 0.6115, 0.9136], ["O", 0.5139, 0.399, 0.6598], ["O", 0.8874, 0.3984, 0.4797], ["Ti", 0.8993, 0.3578, 0.705], ["N", 0.7506, 0.7578, 0.5297], ["O", 0.2105, 0.2347, 0.6069], ["O", 0.1313, 0.9223, 0.8695], ["Ti", 0.1167, 0.3629, 0.612], ["Hf", 0.0796, 0.9109, 0.7346], ["O", 0.6276, 0.5063, 0.7242], ["O", 0.065, 0.3505, 0.6713], ["Hf", 0.7603, 0.8856, 0.7679], ["N", 0.7412, 0.6859, 0.7645], ["O", 0.6432, 0.8478, 0.7105], ["O", 0.8708, 0.4671, 0.7439], ["N", 0.3909, 0.3704, 0.9697], ["Ti", 0.8814, 0.4098, 0.5426], ["Hf", 0.6476, 0.6261, 0.5628], ["O", 0.7728, 0.9553, 0.6456], ["O", 0.0595, 0.8902, 0.6649], ["Hf", 0.6242, 0.1488, 0.5597]]}, "structure_after_r2scan": {"lattice_angstrom": [[11.361, 0.0, 0.0], [0.0, 11.361, 0.0], [0.0, 0.0, 30.452]], "sites_fractional": [["Ge", 0.991, 0.9692, 0.4614], ["Ge", 0.2884, 0.2887, 0.4677], ["Ge", 0.9828, 0.5076, 0.465], ["Ge", 0.2653, 0.7385, 0.4608], ["Ge", 0.5035, 0.0366, 0.473], ["Ge", 0.741, 0.2523, 0.4696], ["Ge", 0.4988, 0.4972, 0.462], ["Ge", 0.6933, 0.715, 0.4729], ["Ge", 0.1289, 0.3869, 0.4247], ["Ge", 0.3778, 0.1383, 0.4195], ["Ge", 0.1367, 0.8724, 0.4177], ["Ge", 0.3824, 0.6199, 0.4133], ["Ge", 0.6298, 0.3759, 0.4186], ["Ge", 0.8734, 0.1256, 0.4252], ["Ge", 0.6123, 0.8807, 0.4281], ["Ge", 0.8594, 0.6374, 0.4212], ["Ge", 0.0035, 0.2515, 0.3771], ["Ge", 0.2551, 0.0055, 0.3729], ["Ge", 0.9981, 0.751, 0.3735], ["Ge", 0.2482, 0.4987, 0.3718], ["Ge", 0.5053, 0.2527, 0.3719], ["Ge", 0.7477, 0.9967, 0.3769], ["Ge", 0.5046, 0.7569, 0.373], ["Ge", 0.7523, 0.5026, 0.3725], ["Ge", 0.125, 0.125, 0.3264], ["Ge", 0.375, 0.375, 0.3264], ["Ge", 0.125, 0.625, 0.3264], ["Ge", 0.375, 0.875, 0.3264], ["Ge", 0.625, 0.125, 0.3264], ["Ge", 0.875, 0.375, 0.3264], ["Ge", 0.625, 0.625, 0.3264], ["Ge", 0.875, 0.875, 0.3264], ["Ge", 0.0, 0.0, 0.2798], ["Ge", 0.25, 0.25, 0.2798], ["Ge", 0.0, 0.5, 0.2798], ["Ge", 0.25, 0.75, 0.2798], ["Ge", 0.5, 0.0, 0.2798], ["Ge", 0.75, 0.25, 0.2798], ["Ge", 0.5, 0.5, 0.2798], ["Ge", 0.75, 0.75, 0.2798], ["Ge", 0.125, 0.375, 0.2332], ["Ge", 0.375, 0.125, 0.2332], ["Ge", 0.125, 0.875, 0.2332], ["Ge", 0.375, 0.625, 0.2332], ["Ge", 0.625, 0.375, 0.2332], ["Ge", 0.875, 0.125, 0.2332], ["Ge", 0.625, 0.875, 0.2332], ["Ge", 0.875, 0.625, 0.2332], ["Ge", 0.0, 0.25, 0.1865], ["Ge", 0.25, 0.0, 0.1865], ["Ge", 0.0, 0.75, 0.1865], ["Ge", 0.25, 0.5, 0.1865], ["Ge", 0.5, 0.25, 0.1865], ["Ge", 0.75, 0.0, 0.1865], ["Ge", 0.5, 0.75, 0.1865], ["Ge", 0.75, 0.5, 0.1865], ["Ge", 0.125, 0.125, 0.1399], ["Ge", 0.375, 0.375, 0.1399], ["Ge", 0.125, 0.625, 0.1399], ["Ge", 0.375, 0.875, 0.1399], ["Ge", 0.625, 0.125, 0.1399], ["Ge", 0.875, 0.375, 0.1399], ["Ge", 0.625, 0.625, 0.1399], ["Ge", 0.875, 0.875, 0.1399], ["Ge", 0.9982, 0.9996, 0.0967], ["Ge", 0.2488, 0.2494, 0.0939], ["Ge", 0.9995, 0.4985, 0.0918], ["Ge", 0.2576, 0.7419, 0.0933], ["Ge", 0.4992, 0.0021, 0.0907], ["Ge", 0.746, 0.2532, 0.0912], ["Ge", 0.5042, 0.4981, 0.0894], ["Ge", 0.7433, 0.7554, 0.0923], ["Ge", 0.1281, 0.3717, 0.045], ["Ge", 0.3645, 0.1224, 0.0453], ["Ge", 0.1262, 0.8719, 0.0549], ["Ge", 0.378, 0.6215, 0.0404], ["Ge", 0.6301, 0.3775, 0.0374], ["Ge", 0.8718, 0.1188, 0.0497], ["Ge", 0.6268, 0.8851, 0.04], ["Ge", 0.8661, 0.6239, 0.0482], ["Ge", 0.0143, 0.2212, 0.0065], ["Ge", 0.21, 0.0058, 0.0026], ["Ge", 0.9933, 0.7596, 0.0098], ["Ge", 0.2785, 0.4636, 0.996], ["Ge", 0.4765, 0.2592, 0.9998], ["Ge", 0.7933, 0.978, 0.9945], ["Ge", 0.5156, 0.7426, 0.9942], ["Ge", 0.7323, 0.5469, 0.9898], ["O", 0.7024, 0.6499, 0.8753], ["O", 0.723, 0.45, 0.8205], ["Hf", 0.174, 0.3159, 0.724], ["O", 0.9442, 0.2886, 0.9614], ["O", 0.0583, 0.5279, 0.6099], ["O", 0.5371, 0.4672, 0.574], ["O", 0.0722, 0.7356, 0.7504], ["O", 0.2466, 0.739, 0.6769], ["Hf", 0.3789, 0.7961, 0.7198], ["O", 0.6734, 0.2452, 0.607], ["N", 0.7872, 0.5061, 0.5762], ["Hf", 0.5976, 0.9949, 0.6763], ["O", 0.2407, 0.1661, 0.7062], ["Hf", 0.7083, 0.8846, 0.5829], ["O", 0.7471, 0.2628, 0.7022], ["Hf", 0.1884, 0.8244, 0.6195], ["Hf", 0.4465, 0.1533, 0.8987], ["N", 0.3503, 0.0033, 0.8738], ["Hf", 0.9319, 0.2734, 0.8984], ["O", 0.0605, 0.0113, 0.7914], ["O", 0.0753, 0.6759, 0.9704], ["O", 0.493, 0.5573, 0.7959], ["O", 0.4433, 0.9088, 0.7672], ["Hf", 0.3622, 0.0657, 0.7301], ["O", 0.251, 0.4423, 0.575], ["N", 0.9645, 0.8687, 0.502], ["Hf", 0.7391, 0.9997, 0.8778], ["Hf", 0.6598, 0.4026, 0.6273], ["Ti", 0.8841, 0.8517, 0.6681], ["O", 0.5563, 0.7815, 0.5797], ["Hf", 0.0406, 0.9773, 0.9308], ["N", 0.0864, 0.0953, 0.9812], ["Ti", 0.4036, 0.3899, 0.5574], ["Hf", 0.1018, 0.4203, 0.821], ["O", 0.2591, 0.4694, 0.687], ["O", 0.3577, 0.3552, 0.7476], ["O", 0.6642, 0.8527, 0.9091], ["O", 0.046, 0.1212, 0.8872], ["O", 0.0203, 0.4483, 0.8874], ["Hf", 0.4032, 0.858, 0.5557], ["Hf", 0.6509, 0.6622, 0.6955], ["O", 0.5573, 0.2744, 0.7866], ["O", 0.294, 0.7125, 0.5833], ["O", 0.5181, 0.1392, 0.7075], ["O", 0.4666, 0.6503, 0.6984], ["O", 0.8313, 0.5649, 0.9432], ["O", 0.1223, 0.4749, 0.7587], ["N", 0.5915, 0.5969, 0.4954], ["O", 0.9059, 0.7875, 0.8017], ["Hf", 0.3542, 0.6276, 0.8275], ["O", 0.4563, 0.5702, 0.8895], ["O", 0.3607, 0.8188, 0.4955], ["O", 0.826, 0.4351, 0.6562], ["N", 0.2749, 0.9541, 0.5891], ["O", 0.0099, 0.5888, 0.6916], ["O", 0.8493, 0.0009, 0.8161], ["O", 0.5806, 0.0119, 0.6101], ["Hf", 0.3785, 0.3, 0.8103], ["O", 0.513, 0.1561, 0.9575], ["N", 0.2887, 0.2377, 0.8779], ["O", 0.9807, 0.2873, 0.8311], ["N", 0.4448, 0.7805, 0.8543], ["Hf", 0.917, 0.628, 0.7561], ["Ti", 0.6532, 0.1947, 0.7435], ["N", 0.9887, 0.5567, 0.5229], ["O", 0.8555, 0.7577, 0.6034], ["O", 0.9565, 0.5473, 0.8142], ["N", 0.3975, 0.3957, 0.4951], ["Hf", 0.1667, 0.5965, 0.5582], ["O", 0.653, 0.6013, 0.6345], ["N", 0.9043, 0.8612, 0.9735], ["O", 0.8005, 0.1695, 0.8714], ["O", 0.9425, 0.6796, 0.89], ["O", 0.3604, 0.117, 0.7962], ["Hf", 0.295, 0.8454, 0.9018], ["Hf", 0.208, 0.1039, 0.8484], ["Ti", 0.6455, 0.5409, 0.7807], ["O", 0.2985, 0.6758, 0.7646], ["O", 0.8953, 0.903, 0.8886], ["Hf", 0.1709, 0.6067, 0.714], ["O", 0.4428, 0.2379, 0.5711], ["O", 0.4301, 0.9385, 0.6817], ["Ti", 0.9753, 0.8979, 0.8344], ["O", 0.4388, 0.7813, 0.9423], ["O", 0.0727, 0.7478, 0.579], ["N", 0.2036, 0.9143, 0.9521], ["N", 0.501, 0.3168, 0.8699], ["Hf", 0.8385, 0.5332, 0.8683], ["O", 0.7675, 0.2149, 0.7889], ["O", 0.2189, 0.6905, 0.8775], ["O", 0.9908, 0.2374, 0.7393], ["O", 0.2436, 0.9285, 0.7299], ["O", 0.1857, 0.2668, 0.7954], ["O", 0.8301, 0.6959, 0.6839], ["O", 0.6098, 0.1545, 0.4864], ["Hf", 0.4825, 0.9451, 0.8278], ["N", 0.4617, 0.0235, 0.5313], ["O", 0.7507, 0.278, 0.5277], ["O", 0.6904, 0.0358, 0.739], ["Hf", 0.3035, 0.1241, 0.5653], ["Ti", 0.5476, 0.7073, 0.8962], ["O", 0.9879, 0.3228, 0.5748], ["Hf", 0.9269, 0.7318, 0.5381], ["O", 0.7395, 0.0179, 0.5471], ["Hf", 0.4357, 0.4679, 0.7053], ["O", 0.7853, 0.3755, 0.8911], ["O", 0.7771, 0.0474, 0.9429], ["Hf", 0.9322, 0.1571, 0.7933], ["N", 0.6405, 0.6683, 0.9661], ["Hf", 0.3637, 0.4165, 0.9012], ["Hf", 0.8009, 0.7478, 0.9266], ["O", 0.5806, 0.0881, 0.8609], ["Hf", 0.8997, 0.5827, 0.6328], ["O", 0.2404, 0.1945, 0.5114], ["Hf", 0.6724, 0.2867, 0.8445], ["O", 0.6543, 0.9008, 0.8229], ["O", 0.2024, 0.6338, 0.4965], ["N", 0.8891, 0.9085, 0.724], ["N", 0.2757, 0.4626, 0.8402], ["O", 0.2255, 0.5, 0.9407], ["Hf", 0.0952, 0.6039, 0.9135], ["O", 0.5027, 0.3876, 0.6574], ["O", 0.8796, 0.3892, 0.4784], ["Ti", 0.8899, 0.3451, 0.7039], ["N", 0.7452, 0.749, 0.5295], ["O", 0.2046, 0.2261, 0.6052], ["O", 0.1231, 0.9138, 0.8689], ["Ti", 0.1094, 0.3533, 0.6111], ["Hf", 0.0707, 0.9009, 0.7333], ["O", 0.6173, 0.4942, 0.7232], ["O", 0.0546, 0.3397, 0.6705], ["Hf", 0.7492, 0.8733, 0.7675], ["N", 0.7313, 0.6752, 0.7638], ["O", 0.628, 0.8345, 0.7096], ["O", 0.8655, 0.4584, 0.7415], ["N", 0.3872, 0.3663, 0.9695], ["Ti", 0.8749, 0.4016, 0.5419], ["Hf", 0.6403, 0.6179, 0.5622], ["O", 0.7627, 0.9396, 0.6454], ["O", 0.0504, 0.8794, 0.6638], ["Hf", 0.6187, 0.1409, 0.558]]}, "definitions": "The barrier for holes is the channel's valence edge less the insulator's, and that for electrons is the insulator's conduction edge less the channel's. By our own rule, the glass's valence edge passes over one filled level for every 20 anions, which in oxides usually puts it 0.2 to 0.7 eV under the highest, and with nitrogen can put it further. Its conduction edge passes over up to as many empty levels that are spread over fewer than ten atoms.", "run_times": ["r²SCAN and HSE06 on the channel's crystal in our DFT code (8 atoms): 44 s on 16 vCPUs (Intel Xeon).", "melt, quench and vibrations of the glass with PET-MAD, 6 runs (99 atoms): 696 to 803 s each on 4 vCPUs (Intel Xeon).", "r²SCAN relaxation of the glass in our DFT code, 6 runs (99 atoms): 232 to 465 s each on 16 vCPUs (AMD EPYC, Intel Xeon).", "levels of the glass in our DFT code, once with HSE06 and twice with dielectric-dependent PBE0, 6 runs (99 atoms): 440 to 989 s each on 16 vCPUs (AMD EPYC, Intel Xeon).", "melt and quench of the insulator on the channel with PET-MAD, 10 runs (229 atoms): 404 to 2,013 s each on 16 vCPUs (AMD EPYC, Intel Xeon).", "r²SCAN relaxation of the stack in our DFT code, 10 runs (229 atoms): 400 to 753 s each on 16 vCPUs (AMD EPYC, Intel Xeon)."]}